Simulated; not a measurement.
{"formula": "Mg2TiRh3", "space_group": "Cmmm", "property": "optical response and colour of a metal", "method": {"name": "r²SCAN", "program": "dft", "known_error": "In our tests on 21 metals, its reflectance near 633 nm missed the measured one by 4 percentage points in the median, but by 19 to 28 in copper, TiN and AuAl₂, and in an earlier test by 38 in VN."}, "notes": ["The spectrum is that of independent particles, without local fields or spin–orbit coupling. The free electrons' damping isn't calculated, but taken as 0.1 eV. The transitions between bands are smeared by 0.1 eV, and their lifetimes, which would smooth peaks and dips, are left out.", "A reflectance is a flat surface's at normal incidence, and the colour is that of its mirror reflection in daylight. They and ε are means over polarisations. The film is free-standing and has that mean ε, and the sunlight is AM1.5G. The sphere is far smaller than the wavelength, and a value for a range is a mean over photon energy. The dip is the lowest clear local minimum from 390 to 750 nm, and its place is only rough.", "The lowest plasmon is taken as the first energy at which ε₁ rises through zero with an ε₂ under 2, or under 5 if that zero is sharp. The strongest peak of energy loss can lie far higher. Over 8 eV ε₁ often grazes zero, so the plasmon can be many eV wide, and another zero could have counted. Its energy hasn't been tested against measurement."], "values": {"unscreened_plasma_energy_of_free_electrons_eV": 4.47, "least_unscreened_plasma_energy_over_polarisations_eV": 4.38, "polarisation_of_plasmon_and_onset": "none, as they are those of the mean ε", "lowest_plasmon_eV": 14.44, "interband_onset_eV": null, "reflectance_percent": {"450 nm": 50, "550 nm": 48, "633 nm": 50, "650 nm": 51}, "permittivity_at_633_nm": {"ε1": 1.3, "ε2": 17}, "dip_in_reflectance": {"wavelength_nm": 530, "reflectance_percent": 47}, "interband_ε2": {"0.5 eV": 63, "0.75 eV": 44, "1 eV": 32, "1.25 eV": 27, "1.5 eV": 23, "2 eV": 17, "3 eV": 19, "5 eV": 8.2}, "colour_CIELAB": {"L*": 75, "a*": 2, "b*": -2, "C*": 3}, "sunlight_absorbed_by_an_opaque_piece_percent": 42, "daylight_through_a_10_nm_film_percent": 26, "width_of_hyperbolic_range_eV": 0.0, "absorption_of_a_small_sphere_in_water_um2_per_um3": {"400 to 700 nm": 13, "700 to 1350 nm": 5.8}, "mean_interband_ε2_from_800_to_2500_nm": 36}, "structure": {"cell": {"a": 4.351, "b": 13.027, "c": 6.191}, "sites": [["Mg", "2a", 0, 0, 0], ["Mg", "2d", 0, 0, 0.5], ["Mg", "4i", 0, 0.3333, 0], ["Ti", "4j", 0, 0.337, 0.5], ["Rh", "4l", 0, 0.5, 0.2559], ["Rh", "8n", 0, 0.17, 0.2614]], "relaxed_in": "r²SCAN", "starting_structure": "a calculated one from the Alexandria database"}, "ground_state": {"method": "r²SCAN", "program": "dft", "energy_above_hull_meV_per_atom": 0, "magnetic_order": "none"}, "notes_on_the_results": {"notes": ["The free electrons' plasma energy is 4.47 eV (4.5 along a, 4.5 along b and 4.4 along c). The mean ε₁ first rises through zero at 1.85 eV, but with an ε₂ of 18 that is too damped to count as a plasmon. The lowest zero that is sharp, or has little loss, is the plasmon at 14.44 eV.", "The mean ε₂ of the transitions between bands is already over 1 at 0.3 eV, the lowest energy that is looked at, so no onset is given. A clear window, in which it stays under 1 just above the plasmon, is looked for only where the plasmon lies under 5 eV.", "At 633 nm, by axis, ε is 2.4 + 15i along a, 2.8 + 18i along b and −1.4 + 19i along c. Depending on the polarisation, it reflects 47% along a, 49% along b and 54% along c, a contrast of 7 points.", "The absorption of a small sphere of it in water has no strong, clear peak between 0.5 and 5 eV, but rises to 60 μm² per μm³ by 5 eV. The sphere's plasmon needs ε₁ near −3.5 and a small ε₂.", "From 1.64 eV to 2.21 eV, ε₁ is negative for one polarisation and positive for another, and that is the widest of several such stretches. But to count as hyperbolic it has to be larger in size than ε₂ in both, and no such range is 0.05 eV wide. Within that stretch it comes nearest at 1.89 eV, where ε is 1.4 + 16i along a, 2.0 + 18i along b and −2.1 + 19i along c."]}, "run_times": {"this_property": ["r²SCAN single point with independent-particle optics (12 atoms, 320 k-points, 80-point k-mesh for the optics, 178 bands, k·p interpolation between the k-points): 2.0 min on 4 vCPUs (AMD EPYC)."]}}